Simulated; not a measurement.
{"formula": "P2Se5", "space_group": "P2_1/c", "property": "relaxed structure and ground state", "method": {"name": "PBEsol", "program": "dft", "in_general": "The crystal is relaxed with density functional theory in a plane-wave PAW code, using PBEsol, a GGA functional, with spin. DFT starts from a learned potential's guess (PET-MAD or PET-OMat) where that lies near the starting structure, and from the starting structure too where the guess goes far. A few collinear magnetic orders are tried wherever a moment survives, and the relaxation keeps the starting symmetry unless such an order lowers it. All this is at 0 K, for perfectly ordered crystals, without zero-point energy, spin–orbit coupling, a Hubbard U or long-range dispersion forces."}, "values": {"volume_Å3_per_atom": 25.05, "density_g_per_cm3": 4.33, "formation_energy_eV_per_atom": 0.011, "band_gap_eV": 0.93, "least_direct_gap_eV": 0.94, "magnetic_order": "none"}, "structure": {"cell": {"a": 6.889, "b": 20.023, "c": 5.525, "beta": 113.04}, "sites": [["P", "4e", 0.2203, 0.0473, 0.2959], ["P", "4e", 0.2257, 0.1654, 0.7468], ["Se", "4e", 0.061, 0.6936, 0.1218], ["Se", "4e", 0.0708, 0.6083, 0.434], ["Se", "4e", 0.2266, 0.0518, 0.709], ["Se", "4e", 0.4922, 0.6932, 0.8505], ["Se", "4e", 0.4864, 0.6068, 0.1527]], "relaxed_in": "PBEsol", "starting_structure": "a measured one from the Crystallography Open Database", "before_relaxation": {"space_group": "P2_1/c", "cell": {"a": 6.944, "b": 20.42, "c": 5.836, "beta": 114.15}, "sites": [["P", "4e", 0.2165, 0.0462, 0.2966], ["P", "4e", 0.2263, 0.1668, 0.6957], ["Se", "4e", 0.0584, 0.6918, 0.1571], ["Se", "4e", 0.0705, 0.6048, 0.4359], ["Se", "4e", 0.2267, 0.0569, 0.6822], ["Se", "4e", 0.495, 0.6908, 0.8925], ["Se", "4e", 0.4959, 0.6034, 0.1653]]}}, "measured": ["Measured at 295 K: a = 6.944 Å, b = 20.420 Å, c = 5.836 Å and β = 114.15° (Blachnik et al., Acta Crystallographica C, 1994; COD 2009739). The relaxed volume is 7.1% smaller. In the measured cell, the relaxed fractional coordinates put the farthest atom 0.30 Å from its measured place."], "notes_on_the_results": {"notes": ["Relaxed P₂Se₅: space group P2_1/c, 28 atoms in the primitive cell, 25.05 Å³ per atom, 4.33 g/cm³", "Neighbours: P1 and P2 have 3 Se at 2.27 to 2.28 Å. Se1, Se2, Se4 and Se5 have 1 P at 2.27 to 2.28 Å and 1 Se at 2.41 to 2.42 Å (P–Se–Se 102 to 104°). Se3 has 2 P at 2.27 and 2.28 Å (98° apart).", "The strongest bonds, judged by their lengths, form separate P₂Se₅ groups, and the shortest contact between those is P–Se at 3.26 Å.", "Formation energy: 0.011 eV per atom, from black P (space group Cmce; measured enthalpies usually start from red P or else from white P, which lies higher) and trigonal Se (space group P3_121).", "Magnetism: no moments survive from a start with parallel spins.", "Band gap (PBEsol): 0.93 eV, indirect, from a point near k = (0, 0.05, 0.46) to a point near k = (0.08, 0, 0.41). At their nearest, the two edges' k-points lie 0.08 Å⁻¹ apart. The least direct gap is 0.94 eV, at a point near k = (0.03, 0, 0.44). Here k is in the reciprocal axes of the conventional cell."]}, "run_times": {"this_calculation": ["PBEsol single point (28 atoms, 12 k-points, spin-polarised): 26 s on 4 vCPUs (AMD EPYC).", "PBEsol relaxation, 4 runs (28 atoms): from 15 s (16 k-points, 6 steps) to 59 s (30 k-points, 6 steps) on 16 vCPUs, summing to 1.9 min.", "PBEsol single point with band energies, 4 runs (28 atoms, 48 k-points): from 17 s (bands at 10 k-points) to 29 s (bands at 50 k-points) on 16 vCPUs, summing to 97 s.", "Together these used 58 vCPU-minutes."]}}